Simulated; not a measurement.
{"title": "On fluorinated monoclinic HfO₂(-111), with 18.3 F per nm², one Hf atom takes 1 NH₃", "sort": "ligand addition", "process": "A model of a step in thermal atomic layer etching. Materials and reagents are varied systematically, so this pair needn't be a known or workable etch.", "surface": "fluorinated monoclinic HfO₂(-111), with 18.3 F per nm². The reacting atom is one of the top Hf atoms, chosen for its bonds to F. As prepared it has 5 F and 3 O as neighbours, of which 1 F is terminal. But the starting surface here is a rebuilt form that a search found, 1.19 eV below the prepared one in r²SCAN+rVV10, in which the Hf atom has already come out onto the surface, 6.3 Å from its site, and has 6 F as neighbours. An O and an F have also traded sites 8 Å from that atom, which gives 0.2 eV of that gain.", "notation": "Each energy is that of its equation's right side less the left, so it's negative where energy is released. What isn't in square brackets is a gas.", "series": [{"series": "On fluorides and fluorinated surfaces, a metal atom takes 1 NH₃", "what_changes": "the surface", "here": "fluorinated monoclinic HfO₂(-111), with 18.3 F per nm²"}, {"series": "On surfaces of HfO₂ that end in a halide, a metal atom takes 1 NH₃", "what_changes": "the face or the site", "here": "fluorinated monoclinic HfO₂(-111), with 18.3 F per nm²"}, {"series": "On fluorinated monoclinic HfO₂(-111), with 18.3 F per nm², one Hf atom takes 1 of a neutral base", "what_changes": "the ligand", "here": "NH₃"}, {"series": "On fluorinated monoclinic HfO₂(-111), with 18.3 F per nm², one Hf atom takes one NH₃ after another", "what_changes": "their number", "here": 1}], "method": {"slab": "The slab was cut from the bulk crystal, with 3 trilayers, of which the lowest is held. Some of the top layer's O were each exchanged for two F, at places that were sought with the learned potential PET-MAD and ranked in r²SCAN+rVV10. That layer is an oxyfluoride, with about a quarter of the F below the surface. Its back has the same ending, which is held too. For this record DFT relaxed all but the 48 held atoms of the slab's 132 (Hf₃₆O₄₈F₄₈), in a periodic cell of 11.87 by 12.09 Å at 114° (1.31 nm²) that is 30 Å high.", "dft": "Plane-wave PAW DFT in our DFT code, with a cutoff of 570 eV (around which the plane waves fade out), the Γ point alone, Gaussian smearing of 0.02 eV and a dipole correction. Each gas is one molecule in a box, at the same cutoff. Structures were converged on r²SCAN+rVV10's own forces, to 0.03 eV/Å unless a doubt says otherwise, by our optimiser, in which a learned potential only chooses the next point. Each energy is then a single point with a search for lower electronic states, magnetic ones included. The values in HSE06-D3(BJ), rev-vdW-DF2, RPBE and ωB97M-V are such single points on r²SCAN+rVV10's structures, and not those methods' own minima or saddles. RPBE has no dispersion term, so can put a state that dispersion binds, as it does a large adsorbed molecule, far too high.", "search": "Each changed surface was searched with the potential PET-MAD-S 1.6, learned from r²SCAN without spin, with D3(BJ) added, in 480 to 816 relaxations from random starts, short hot dynamics, ligands placed anew and hops of anions. Only forms in which every ligand is whole and bonded to the reacting atom, and no other metal atom has moved by over 1.6 Å, were counted. Those counts include a deeper search, from new starts and with more moves of anions, for the starting surface, the surface with 1 NH₃ on its Hf atom and the surface without its Hf atom and 4 F. The prepared surface stays the start unless DFT puts another form over 0.1 eV lower. A further search began from a form of the state before that DFT had relaxed. More starts were then made from these states' forms and their relatives' (with other ligands, or more or fewer, on this slab or a like one), and most were first relaxed and ranked with a second learned potential. Such a start led DFT to the given form of [the starting surface], [the surface with 1 NH₃ on its Hf atom] and [the surface without its Hf atom and 4 F]. This record's counts and times leave out that ranking, and the starts that weren't kept. Molecules' shapes and spins were searched with the learned potential OrbMol-v2. DFT relaxed the lowest one or few of each, and its own lowest is given. A lower form may exist."}, "known_errors": ["This sort of step hasn't been checked against measurements on surfaces.", "A search with twice the effort and another seed led DFT to a form of one of the changed surfaces over 0.1 eV lower in 11 of 46 repeated cases (by up to 1.33 eV). Those repeats were made without any deeper search. On halides, slabs with 1.5 to 2.1 times the atoms changed 12 cases' energies by 0.076 eV on average (2.1% of their mean size), and by at most 0.22. VASP, on the same structures and where it found the same total moments, changed 26 cases' energies by 0.035 eV on average (1.3% of their mean size), and by at most 0.18. A finer k-mesh changed 24 cases' energies by 0.007 eV on average (0.2% of their mean size), and by at most 0.08.", "With two or more ligands on the atom, one search alone can miss a far lower form. ", "Molecules and crystals passed our check of the changes between like cases, against measured or tabulated enthalpies, which include the vibrations that these energies lack. r²SCAN+rVV10's mean errors, with their shares of the enthalpies' mean size, were 0.17 eV (5%) for 19 sublimations of halides, 0.10 eV (9%) for 13 gaseous dimers and adducts, 0.31 eV (33%) for 9 gas reactions that each exchange two to four F for Cl (half of it from InF₃ alone) and 0.33 eV (35%) for 4 reactions that form gaseous acetylacetonates. In the first two groups its values mostly lie above the enthalpies. On r²SCAN+rVV10's structures the four shares were 4, 8, 50 and 52% in HSE06-D3(BJ); 11, 10, 39 and 46% in rev-vdW-DF2; 43, 42, 41 and 53% in RPBE; 4, 5, 35 and 24% in ωB97M-V.", "Energies are electronic ones, extrapolated to no smearing, with no zero-point, thermal or entropy terms and no spin–orbit coupling. They hold for this slab and coverage, and the slab's size wasn't varied for this case.", "These are differences between minima. No barrier was calculated, nor any decomposition of the ligands, and each gas is the one written molecule, though some would condense or form larger ones."], "values": [{"quantity": "energy to take up the last ligand", "definition": "[the starting surface] + NH₃ → [the surface with 1 NH₃ on its Hf atom]", "eV": {"r²SCAN+rVV10": -1.71, "HSE06-D3(BJ)": -1.58, "rev-vdW-DF2": -1.38, "RPBE": -0.34, "ωB97M-V": -1.7}, "agreement": "The 4 methods with dispersion agree on the sign, and span 0.33 eV, or 19% of r²SCAN+rVV10's value. RPBE, without dispersion, has the same sign as r²SCAN+rVV10."}, {"quantity": "energy for the atom to leave with its ligands", "definition": "[the surface with 1 NH₃ on its Hf atom] → [the surface without its Hf atom and 4 F] + HfF₄(NH₃)", "eV": {"r²SCAN+rVV10": 3.36, "HSE06-D3(BJ)": 3.11, "rev-vdW-DF2": 2.58, "RPBE": 0.63, "ωB97M-V": 3.45}, "agreement": "The 4 methods with dispersion agree on the sign, and span 0.87 eV, or 26% of r²SCAN+rVV10's value. RPBE, without dispersion, has the same sign as r²SCAN+rVV10."}, {"quantity": "energy for the atom to leave as its plain halide", "definition": "[the starting surface] → [the surface without its Hf atom and 4 F] + HfF₄", "eV": {"r²SCAN+rVV10": 2.78, "HSE06-D3(BJ)": 2.59, "rev-vdW-DF2": 2.19, "RPBE": 1.03, "ωB97M-V": 2.87}, "agreement": "The 4 methods with dispersion agree on the sign, and span 0.68 eV, or 24% of r²SCAN+rVV10's value. RPBE, without dispersion, has the same sign as r²SCAN+rVV10."}, {"quantity": "energy of the whole removal from this site", "definition": "[the starting surface] + NH₃ → [the surface without its Hf atom and 4 F] + HfF₄(NH₃)", "eV": {"r²SCAN+rVV10": 1.65, "HSE06-D3(BJ)": 1.53, "rev-vdW-DF2": 1.2, "RPBE": 0.29, "ωB97M-V": 1.75}, "agreement": "The 4 methods with dispersion agree on the sign, and span 0.55 eV, or 33% of r²SCAN+rVV10's value. RPBE, without dispersion, has the same sign as r²SCAN+rVV10."}], "notes": ["With 1 NH₃, 1 of the surface's own O has changed site. That state's energy includes this, on which the methods can differ much."], "states": {"about": "All of these are r²SCAN+rVV10's, unless a key names another method. An atom's number is its place in the cell, and a bonded neighbour is any atom within about 1.3 times the sum of the covalent radii. A slab's gap and edges are those of the whole thin slab at its k-points, surface states and underside included, so they aren't the material's own. Where a molecule has no bound empty level, its LUMO is a state of its box. The dipole is the whole cell's, and is positive where its positive end is on top. Numbers differ from state to state. Positions are those of the reacting atom, its ligands and their bonded neighbours, or of the atoms around a vacancy, with the vacuum along +z.", "each": [{"state": "the starting surface", "formula": "Hf₃₆O₄₈F₄₈", "other_starts_relaxed_by_dft_lie_higher_by_eV": [0.22, 0.35, 0.62, 0.67, 0.68, 0.76, 0.77, 0.9, 1.19], "bonded_neighbours_Å": {"Hf112": "F127 1.88, F131 1.89, F95 1.89, F125 2.19, F130 2.20, F128 2.22"}, "bonds_that_tie_it_to_the_surface_Å": {"Hf112": [2.19, 2.2, 2.22]}, "bader_charges_e": {"Hf112": 2.85}, "gap_eV": {"r²SCAN+rVV10": 5.09, "HSE06-D3(BJ)": 6.27}, "band_edges_from_the_vacuum_eV": {"r²SCAN+rVV10": {"highest_filled": -9.91, "lowest_empty": -4.83}, "HSE06-D3(BJ)": {"highest_filled": -10.78, "lowest_empty": -4.51}}, "dipole_e_Å": -0.24, "positions_Å": "F95 0.26 -3.77 18.75; Hf112 -0.50 -2.18 18.07; F125 -1.22 -0.74 16.59; F127 -1.98 -1.86 19.19; F128 0.85 -2.43 16.33; F130 -1.84 -3.41 16.84; F131 0.70 -0.86 18.68"}, {"state": "the surface with 1 NH₃ on its Hf atom", "formula": "Hf₃₆NH₃O₄₈F₄₈", "other_starts_relaxed_by_dft_lie_higher_by_eV": [0.3, 0.34, 0.6, 0.92, 0.94, 1.4, 1.5, 1.66, 1.66], "bonded_neighbours_Å": {"Hf112": "F95 1.88, F131 1.89, F130 2.05, F128 2.11, F125 2.13, N133 2.29"}, "bonds_that_tie_it_to_the_surface_Å": {"Hf112": [2.05, 2.11, 2.13]}, "ligands'_bonds_to_metal_atoms_Å": ["NH₃: N133–Hf112 2.29"], "rise_from_its_starting_place_Å": -0.13, "bader_charges_e": {"Hf112": 2.85, "N133": -1.18, "sum over the ligands": 0.15}, "gap_eV": {"r²SCAN+rVV10": 5.07, "HSE06-D3(BJ)": 6.26}, "band_edges_from_the_vacuum_eV": {"r²SCAN+rVV10": {"highest_filled": -8.49, "lowest_empty": -3.41}, "HSE06-D3(BJ)": {"highest_filled": -9.36, "lowest_empty": -3.09}}, "dipole_e_Å": 0.81, "positions_Å": "F95 0.59 -3.17 19.02; Hf112 -0.43 -2.01 17.94; F125 -1.12 -0.58 16.52; F128 0.91 -2.41 16.35; F130 -1.72 -3.25 16.94; F131 -1.62 -1.33 19.23; N133 0.98 -0.25 18.35; H134 1.96 -0.46 18.19; H135 0.90 0.09 19.31; H136 0.78 0.54 17.74"}, {"state": "NH₃", "formula": "NH₃", "bader_charges_e": {"N1": -1.05}}, {"state": "the surface without its Hf atom and 4 F", "formula": "Hf₃₅O₄₈F₄₄", "other_starts_relaxed_by_dft_lie_higher_by_eV": [0.29, 0.32, 0.35, 0.35, 0.69, 0.93, 1.0, 1.0, 1.02, 1.18], "bonded_neighbours_Å": {"F124": "Hf105 1.89", "F126": "Hf111 1.89", "F121": "Hf103 1.89", "Hf105": "F124 1.89, F100 2.22, O93 2.11, O110 2.14, O88 2.18, O86 2.21, O80 2.23", "F123": "Hf106 1.90", "Hf112": "F127 1.87, F116 2.10, F99 2.22, F113 2.43, O85 2.05, O110 2.12, O88 2.14", "Hf106": "F123 1.90, F119 2.18, O89 2.10, O108 2.12, O85 2.14, O91 2.23, O79 2.27"}, "gap_eV": {"r²SCAN+rVV10": 5.04, "HSE06-D3(BJ)": 6.23}, "dipole_e_Å": -0.01, "positions_Å": "Hf105 -3.50 9.35 14.50; Hf106 2.61 13.06 14.53; Hf112 -0.61 10.79 15.18; F121 -6.46 10.78 16.63; F123 2.82 12.85 16.41; F124 -3.72 9.42 16.38; F126 -7.11 7.24 16.94"}, {"state": "HfF₄(NH₃)", "formula": "HfNH₃F₄", "bonded_neighbours_Å": {"Hf1": "F3 1.90, F4 1.91, F2 1.91, F5 1.91, N6 2.42"}, "bader_charges_e": {"Hf1": 2.79, "F2": -0.72, "F3": -0.71, "F4": -0.72, "F5": -0.72, "N6": -1.13}, "homo_lumo_gap_eV": {"r²SCAN+rVV10": 8.11, "HSE06-D3(BJ)": 8.75}, "positions_Å": "Hf1 7.92 7.56 7.77; F2 9.17 6.29 7.09; F3 6.47 6.39 8.19; F4 8.27 8.29 9.49; F5 7.05 8.70 6.50; N6 9.75 9.04 7.22; H7 9.48 9.72 6.52; H8 10.54 8.52 6.85; H9 10.07 9.55 8.03"}, {"state": "HfF₄", "formula": "HfF₄", "bonded_neighbours_Å": {"Hf1": "F5 1.89, F2 1.89, F4 1.89, F3 1.89"}, "bader_charges_e": {"Hf1": 2.78, "F5": -0.69}}]}, "run_times": ["r²SCAN+rVV10 relaxation in our DFT code, with the learned potential PET-MAD choosing the steps, 36 runs (127 to 136 atoms): 49 to 393 s each on 16 vCPUs (AMD EPYC, AMD EPYC 9755, Intel Xeon).", "r²SCAN+rVV10 single point in our DFT code, with a search for lower electronic states, 36 runs (127 to 136 atoms): 107 to 375 s each on 16 vCPUs (AMD EPYC, AMD EPYC 9755, Intel Xeon).", "search for low forms with the learned potential PET-MAD and D3(BJ), 9 runs (127 to 136 atoms): 1,048 to 7,821 s each on 16 vCPUs (AMD EPYC, Intel Xeon).", "search for low forms with the learned potential PET-MAD and D3(BJ), 2 runs (132 atoms): 2,645 to 3,143 s each on 32 vCPUs (AMD EPYC).", "rev-vdW-DF2 single point in our DFT code, with a search for lower electronic states, 4 runs (127 to 136 atoms): 71 to 195 s each on 16 vCPUs (AMD EPYC, AMD EPYC 9755).", "RPBE single point in our DFT code, with a search for lower electronic states, 4 runs (127 to 136 atoms): 51 to 153 s each on 16 vCPUs (AMD EPYC, AMD EPYC 9755).", "HSE06-D3(BJ) single point in our DFT code, with a search for lower electronic states, 4 runs (127 to 136 atoms): 23 to 34 s each on one H100.", "ωB97M-V single point in our DFT code, with a search for lower electronic states, 4 runs (127 to 136 atoms): 56 to 66 s each on one H100.", "search for a molecule's low forms with the learned potential OrbMol-v2, 3 runs (5 to 9 atoms): 15 to 17 s each on 8 vCPUs (AMD EPYC, Intel Xeon).", "r²SCAN+rVV10 relaxation of a molecule in our DFT code, with the learned potential OrbMol-v2 choosing the steps, 3 runs (4 to 9 atoms): 15 to 30 s each on 16 vCPUs (AMD EPYC).", "r²SCAN+rVV10 single point of a molecule in our DFT code, with a search for lower electronic states, 3 runs (4 to 9 atoms): 36 to 98 s each on 8 vCPUs (AMD EPYC).", "rev-vdW-DF2 single point of a molecule in our DFT code, with a search for lower electronic states, 3 runs (4 to 9 atoms): 22 to 71 s each on 8 vCPUs (AMD EPYC).", "RPBE single point of a molecule in our DFT code, with a search for lower electronic states, 3 runs (4 to 9 atoms): 11 to 18 s each on 8 vCPUs (AMD EPYC).", "HSE06-D3(BJ) single point of a molecule in our DFT code, with a search for lower electronic states (4 atoms): 23 s on 8 vCPUs (AMD EPYC).", "ωB97M-V single point of a molecule in our DFT code, with a search for lower electronic states (4 atoms): 68 s on 8 vCPUs (AMD EPYC).", "HSE06-D3(BJ) single point of a molecule in our DFT code, with a search for lower electronic states, 2 runs (5 to 9 atoms): 9 to 11 s each on one H200.", "ωB97M-V single point of a molecule in our DFT code, with a search for lower electronic states (9 atoms): 18 s on one H200.", "ωB97M-V single point of a molecule in our DFT code, with a search for lower electronic states (5 atoms): 17 s on one H100."]}